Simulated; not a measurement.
{"formula": "NaCa3IrO6", "space_group": "R-3c", "property": "orbital make-up of the electronic states", "method": {"name": "r²SCAN, with Löwdin's projections of the states", "program": "our DFT code", "known_error": "In our tests on 61 crystals, our DFT code and VASP agreed within 0.05 eV on a centre and 1 point on a share nine times in ten, but another choice of orbitals often changes a share by 10 to 60% of itself, and typically moves a centre by 0.1 eV, or by 0.3 for an early metal's d and 0.7 for a metal's p."}, "notes": ["Our DFT code projects the states on free atoms' orbitals, made orthogonal by Löwdin's method, and our own script averages over energy, so counts and shares are approximate.", "A shell's centre is the mean energy of the middle 80% of its filled states, over all its element's atoms, and its marks are the means around their 10% and 90% points. Its count includes its share of the bonds, so a formally empty shell has one too.", "What a shell has below the lowest energy that is counted, as in the 2s bands of N, O and F, is left out, so its count can be short.", "Energies are from the valence-band top, and states are counted down to −12 eV. A shell may have gaps between its marks, so its centre is a mean and needn't be a level. Weight in a distant band can pull a mark far out, and the centre too.", "The shares of the highest filled and the lowest empty state are means over any states that are degenerate with them. Those within 0.3 eV can differ, since a flatter band nearby can outweigh that state.", "The rest of the states lies in shells that aren't named, such as most elements' outer s, or in no orbital, as between the atoms. Most metals' empty p shells aren't projected on, so their neighbours' counts and shares take in part of that weight.", "The empty d shell of Ca is projected on for the shares, and not for the counts.", "The d shell of Ca is wide enough to take in part of the neighbours' states, so its weight in the filled states can be too high.", "These states are calculated without spin–orbit coupling, which would split Ir 5d.", "The remaining notes are on the crystal's structure and ground state.", "The magnetic orders were compared without spin–orbit coupling, which is strong on Ir, and can change which is lowest.", "r²SCAN can choose the wrong magnetic order, or give one to a crystal that really has none."], "caution": "The crystal's structure or ground state is in some doubt; see the notes after the results.", "values": {"filled_shells": {"Ir 5d": {"electrons_per_atom": 6.4, "centre_eV": -4.62, "lower_mark_eV": -6.5, "upper_mark_eV": -0.4}, "O 2p": {"electrons_per_atom": 5.2, "centre_eV": -3.31, "lower_mark_eV": -6.0, "upper_mark_eV": -1.5}}, "shares_within_0.3_eV_of_the_valence_band_top_percent": {"Ir 5d": 51, "O 2p": 42, "Ca 3d": 5, "the rest": 3}, "shares_within_0.3_eV_of_the_conduction_band_bottom_percent": {"Ir 5d": 53, "O 2p": 40, "Ca 3d": 4, "the rest": 3}, "shares_of_the_highest_filled_state_percent": {"Ir 5d": 48, "O 2p": 46, "Ca 3d": 4, "the rest": 3}, "shares_of_the_lowest_empty_state_percent": {"Ir 5d": 53, "O 2p": 38, "Ca 3d": 5, "the rest": 4}}, "structure": {"cell": {"a": 9.233, "c": 11.125}, "sites": [["Na", "6a", 0, 0, 0.25], ["Ca", "18e", 0.3552, 0, 0.25], ["Ir", "6b", 0, 0, 0], ["O", "36f", 0.0316, 0.1903, 0.3996]], "relaxed_in": "r²SCAN", "starting_structure": "a calculated one from the Materials Project"}, "ground_state": {"method": "r²SCAN", "program": "our DFT code", "energy_above_hull_meV_per_atom": 0, "magnetic_order": "antiferromagnetic"}, "notes_on_the_results": {"notes": ["The remaining notes are on the crystal's structure and ground state.", "In its magnetic order, a distortion strains the crystal by up to 1.1% and shifts atoms by up to 0.05 Å, which is averaged out in the structure that is given.", "The ground state's band edges weren't searched for again with spin–orbit coupling, so its gap with that may be too wide.", "Without a U, the gap in r²SCAN of a compound with moments on an open d shell can be several times too narrow.", "By the formula's charges, its Ir has four 5d electrons, and in an octahedron spin–orbit coupling usually leaves such an ion with no moment (J = 0). So the real crystal may well have no moments on Ir, and no order of them. In our tests K₂OsBr₆ and Ba₂YIrO₆ kept their moments even with the coupling, though both are really non-magnetic (Warzanowski et al., doi:10.1103/PhysRevB.108.125120, 2023; and Hammerath et al., arXiv:1707.06027, 2017)."]}, "run_times": {"this_property": ["Our DFT code, r²SCAN single point with density of states, 2 runs (44 atoms, 80 k-points, 324-point k-mesh for the density of states, spin-polarised): 3.2 to 5.0 min each on 16 vCPUs (Intel Xeon).", "Of these, the runs added for the analysis of the shells (methods run: r²SCAN) used 51 vCPU-minutes.", "Of these, the runs added for the analysis of the band edges (methods run: r²SCAN) used 80 vCPU-minutes.", "A calculation may also rest on runs that weren't added for it."]}}